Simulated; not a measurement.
{"formula": "Mg2ScPaS6", "space_group": "R3", "property": "Bader charges", "method": {"name": "r²SCAN, with Bader's analysis of the density", "program": "our DFT code", "known_error": "In our tests on over 100 crystals, our DFT code's and VASP's mean charges of an element differed by 0.01 e in the median, and by about 0.3 e at most, in perchlorates, where our DFT code's match a calculation with all the electrons."}, "notes": ["A Bader charge is not an oxidation state: in a salt it's usually smaller, and in an alloy it also counts how the atoms share the space.", "Our own script averages the atoms' charges, and gives any maximum of the density on a bond between two like atoms of a non-metal or metalloid to those atoms.", "The values leave out spin–orbit coupling.", "The remaining notes are on the crystal's structure and ground state.", "Few compounds of Pa have been made, so a missing competing phase is likelier than usual.", "The gap in r²SCAN is typically 20 to 30% too narrow, by our tests.", "With spin–orbit coupling a gap in r²SCAN is usually too narrow, so it needn't be nearer the real one than the gap without."], "values": {"mean_charges_e": {"Mg": 1.71, "Sc": 1.91, "Pa": 2.39, "S": -1.29}, "mean_basin_volumes_Å3": {"Mg": 5.9, "Sc": 10.3, "Pa": 18.6, "S": 29.9}}, "structure": {"cell": {"a": 6.53, "c": 17.88}, "sites": [["Mg", "3a", 0, 0, 0], ["Mg", "3a", 0, 0, 0.4984], ["Sc", "3a", 0, 0, 0.1926], ["Pa", "3a", 0, 0, 0.6915], ["S", "9b", 0.0016, 0.6937, 0.0997], ["S", "9b", 0.0214, 0.3523, 0.2641]], "relaxed_in": "r²SCAN", "starting_structure": "a calculated one from the Alexandria database"}, "ground_state": {"method": "r²SCAN", "program": "our DFT code", "energy_above_hull_meV_per_atom": 49, "magnetic_order": "none"}, "run_times": {"this_property": ["Our DFT code, r²SCAN single point with Bader charges (10 atoms, 6×6×6 k-mesh): 29 s on 4 vCPUs (Intel Xeon)."]}}